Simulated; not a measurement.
{"formula": "MnO", "space_group": "Fm-3m", "property": "the optical frequencies, with the atoms that move in each", "method": {"name": "lattice dynamics at Γ, starting from the crystal as relaxed in r²SCAN+D4", "program": "our DFT code", "run_in": "r²SCAN+D4", "as_run": ["Our DFT code calculated the vibrations at Γ from displacements in r²SCAN+D4, for the relaxed crystal, in its magnetic order and averaged over that order's domains."], "in_general": "The harmonic frequencies at the zone centre of the primitive cell are calculated in the ground state's own method and magnetic order, for a metal or an insulator. They leave out the longitudinal shift, anharmonicity and the rest of the zone, so they can't show that a crystal is stable. Against 15 or more crystals' measurements, r²SCAN's and HSE06's highest frequency was typically 2 or 3% off, more if soft. Our DFT code gives the force constants, or VASP the forces on displaced atoms, from which our own scripts take them. The scripts impose the crystal's symmetry and the acoustic sum rule, and find the modes."}, "notes": ["Our DFT code calculated the vibrations at Γ from displacements in r²SCAN+D4, for the relaxed crystal, in its magnetic order and averaged over that order's domains."], "structure": {"cell": {"a": 4.403}, "sites": [["Mn", "4a", 0, 0, 0], ["O", "4b", 0.5, 0.5, 0.5]], "relaxed_in": "r²SCAN+D4", "starting_structure": "a measured one from the Crystallography Open Database"}, "values": {"lowest_optical_vibration_at_Γ_in_cm⁻¹": 239, "highest_vibration_at_Γ_without_the_longitudinal_shift_in_cm⁻¹": 239}, "notes_on_the_results": {"notes": ["Optical vibrations at Γ in cm⁻¹: 239 (×3). Its kinetic energy is 77% O and 23% Mn. In a polar crystal these are the transverse frequencies.", "Each element's frequency in cm⁻¹, if one of its atoms moved in every primitive cell, all in step, with the other atoms held, as a root mean square over sites and directions: Mn 113 and O 210. That leaves out the forces between an atom and its own copies, the nearest 3.1 Å away, so an atom that moved alone could be far faster. The root mean square of all the frequencies at Γ, with the three acoustic ones as zero, is 169 cm⁻¹."]}, "run_times": {"this_calculation": ["Our DFT code, r²SCAN+D4 finite-difference Γ-point phonons with their ground state (4 atoms, 432 k-points, spin-polarised): 20 s on 16 vCPUs (AMD EPYC)."]}}